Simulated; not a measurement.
{"formula": "Mg3Zr4", "space_group": "I4/mmm", "property": "relaxed structure and formation energy", "method": {"name": "r²SCAN", "program": "dft", "known_error": "On alloys and other crystals with few anions or none in our tests, it missed measured formation enthalpies by 0.05 eV per atom and volumes by 1.5% on average. Its competing phases and elements may have used any of our builds. Put on one zero, their energies agreed within 0.13 meV per atom in nine of ten, but about one magnetic run in fifty ended in another state."}, "notes": ["A learned potential took the relaxation's first steps, and DFT finished it. No distortion of lower symmetry was looked for, except any that an order of spins or orbitals brings, so the crystal may be unstable against one.", "The hull is built from a list of measured and predicted phases of these elements, in the same method. Most of those were relaxed by a learned potential and then loosely by DFT, which in a few left the potential's cell as it was.", "In our tests the cohesive energies of 22 transition metals missed by 0.4 eV per atom on average, and a compound carries its elements' errors in proportion.", "The states at the Fermi level are averaged over about 0.1 eV.", "A label such as Mg1 counts that element's sites, in the structure's order.", "The formation energy is relative to hcp Mg and ω-Zr (lower in r²SCAN than its usual form).", "Our list of phases has no other structure of this formula, so none was compared."], "structure": {"cell": {"a": 3.079, "c": 34.136}, "sites": [["Mg", "2a", 0, 0, 0], ["Mg", "4e", 0, 0, 0.2852], ["Zr", "4e", 0, 0, 0.1409], ["Zr", "4e", 0, 0, 0.4249]], "relaxed_in": "r²SCAN", "before_relaxation": {"source": "a calculated one from the Alexandria database", "space_group": "I4/mmm", "cell": {"a": 3.085, "c": 33.976}, "sites": [["Mg", "2a", 0, 0, 0], ["Mg", "4e", 0, 0, 0.2852], ["Zr", "4e", 0, 0, 0.1412], ["Zr", "4e", 0, 0, 0.4253]]}}, "values": {"formation_energy_eV_per_atom": -0.015, "energy_above_hull_meV_per_atom": 4, "cohesive_energy_eV_per_atom": 4.0, "band_gap_eV": 0.0, "states_at_fermi_level_per_eV_per_atom": 0.66, "unenhanced_sommerfeld_coefficient_mJ_per_K2_per_mol_of_atoms": 1.55, "density_g_per_cm3": 4.49, "volume_Å3_per_atom": 23.12, "magnetic_order": "none", "dimensions_of_bonding": 3, "is_polar": false, "nearest_neighbours_Å": {"Mg–Mg": 3.08, "Zr–Zr": 3.08}, "neighbours": {"Mg1": "4 Mg at 3.08 Å and 8 Zr at 3.36 Å [cuboctahedron]", "Mg2": "8 Mg (4 at 3.08 and 4 at 3.24 Å) and 4 Zr at 3.33 Å [cuboctahedron]", "Zr1": "8 Zr (4 at 3.08 and 4 at 3.13 Å) and 4 Mg at 3.33 Å [cuboctahedron]", "Zr2": "8 Zr (4 at 3.08 and 4 at 3.13 Å) and 4 Mg at 3.36 Å [cuboctahedron]"}, "lowest_mixture_of_other_formulas": [{"formula": "MgZr", "space_group": "P4/nmm", "share_of_atoms": 0.857, "formation_energy_eV_per_atom": -0.023, "structure_is_from": "OQMD"}, {"formula": "Zr", "share_of_atoms": 0.143}], "energy_above_that_mixture_meV_per_atom": 4}, "notes_on_the_results": {"notes": ["No lower state came from starting with parallel or opposed spins. The first, coarse run had moments, which died in the relaxation."]}, "run_times": {"relaxation_and_ground_state": ["The learned potential PET-MAD, first guess at the structure, which DFT may not use (7 atoms): 11 s on 4 vCPUs (Intel Xeon).", "r²SCAN single point, 11 runs (7 atoms): from 4 s (225 k-points, light settings) to 10 s (225 k-points, spin-polarised, light settings) on 4 vCPUs (AMD EPYC), summing to 77 s.", "r²SCAN single point, 2 runs (14 atoms, spin-polarised, light settings): 10 s (128 k-points) and 23 s (196 k-points) on 16 vCPUs.", "r²SCAN relaxation, 2 runs (7 atoms, 288 k-points, spin-polarised, 6 steps): 7 to 8 s each on 16 vCPUs (AMD EPYC).", "r²SCAN single point with band energies (7 atoms, 324 k-points, bands at 151 k-points): 11 s on 4 vCPUs (AMD EPYC).", "Together these used 19 vCPU-minutes."]}}